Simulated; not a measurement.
{"formula": "PdSe", "space_group": "P4_2/mbc", "property": "point defect", "of": {"defect": "interstitial Li"}, "method": {"name": "r²SCAN supercell at one k-point, searched from several starting structures in PBEsol, corrected for its size, and set against HSE06's band edges", "program": "VASP 6.6.1, with our DFT code for the band edges and the permittivity, and pydefect 0.10.1 for the correction", "known_error": "This sort of defect wasn't checked systematically, but donors' levels deeper than 0.1 eV were 0.4 eV from measured ones on average, and anion vacancies' 0.6 eV; formation energies were 0.5 eV off for Schottky and Frenkel pairs, nearly all in halides, and a like calculation of neutral oxygen vacancies was 0.8 eV off."}, "notes": ["Charges from +1 to −1 were calculated, in a supercell of 96 atoms whose images lie 13.7 Å apart. There, at one mean-value k-point, away from Γ, VASP relaxed eight defect structures with PBEsol, and then, with r²SCAN, the best at each charge that the defect held. A relaxation stops, often at its first step in the second functional, once it is predicted to gain under 4 meV more in the first or 8 meV in the second, and that gain is counted. One that runs out of steps may have up to 50 meV left. The size correction (after Kumagai and Oba) uses a static permittivity of 20 to 21 by axis, from our DFT code's perturbation theory with r²SCAN. That functional gives this crystal a direct gap of only 0.50 eV, so the permittivity is a rough one, from a coarse k-mesh that avoids the points of high symmetry.", "This method can miss carriers that trap themselves on low-spin Co in its oxides, so it may miss one on Pd here, and a shallow level may in truth be deep.", "Only its likeliest places were calculated, so a lower one may have been missed. Only the nearest neighbours are listed, so longer bonds may be left out."], "caution": "Some of these results are doubtful; see the notes after them.", "structure": {"cell": {"a": 11.688, "c": 7.057}, "sites": [["Pd", "8g", 0.1128, 0.6128, 0.25], ["Pd", "8h", 0.0448, 0.1303, 0], ["Pd", "8h", 0.2314, 0.3578, 0], ["Se", "8g", 0.4036, 0.9036, 0.25], ["Se", "16i", 0.1103, 0.823, 0.2245]], "relaxed_in": "r²SCAN", "starting_structure": "a measured one from the Crystallography Open Database"}, "values": {"host_band_gap_eV": 0.92, "stable_charges": [1, 0], "transition_levels": [{"charges": "+1/0", "above_valence_band_eV": 0.91, "below_conduction_band_eV": 0.01, "kind": "shallow donor"}], "formation_energy_with_fermi_level_at_valence_band_top_eV": {"+1": -0.26, "0": 0.65}, "formation_energy_with_fermi_level_in_mid_gap_eV": 0.2, "growth_for_these_energies": {"favours_the_defect": "most", "chemical_potentials_from_elements_at_0_K_eV": {"Li": -1.84}, "in_equilibrium_with": ["solid Pd₁₇Se₁₅ from the Materials Project", "solid Li₂Se from the Materials Project"]}}, "ground_state": {"method": "r²SCAN", "program": "our DFT code", "energy_above_hull_meV_per_atom": 0, "magnetic_order": "none"}, "notes_on_the_results": {"notes": ["Aligned by the mean electrostatic potential, HSE06's valence-band top lies 0.42 eV below r²SCAN's, and its conduction-band bottom 0.14 eV above r²SCAN's, whose gap is 0.35 eV with the supercell's settings. Unless it is said below, a deep level stays put while those edges move, so its depth changes by that edge's shift.", "The level (+1/0) is shallow: no deeper state of its electron was found by a search that began in PBEsol, and a hydrogen-like model with a calculated band mass of 0.36 free-electron masses binds it by roughly 0.011 eV.", "At a charge of +1, it has 4 Pd at 2.41 to 2.77 Å and 4 Se at 2.45 to 2.69 Å.", "From its element at 0 K, whatever else that would form, it costs 1.84 eV less.", "With the Fermi level less than 0.26 eV above the valence-band top its energy is below zero, so it would form until it had pushed the Fermi level back.", "Another form of this crystal is 1 meV per atom lower, so this one may be unstable to a distortion that this supercell can't hold.", "The remaining notes are on the crystal's structure and ground state.", "In r²SCAN, a gap as narrow as this crystal's is often half the real one, or less."]}, "run_times": {"this_property": ["Our DFT code, r²SCAN single point (48 atoms, 12 k-points): 3.4 min on 4 vCPUs (AMD EPYC 7R43).", "Our DFT code, HSE06 single point with band energies (48 atoms, 4 k-points, bands at 6 k-points): 9.0 min on 32 vCPUs (AMD EPYC).", "Our DFT code, HSE06 single point (48 atoms, 4 k-points): 3.1 min on 32 vCPUs (AMD EPYC).", "Our DFT code, r²SCAN single point with band energies (48 atoms, 36 k-points, bands at 4 k-points): 2.7 min on 4 vCPUs (Intel Xeon Platinum 8259CL).", "Our DFT code, r²SCAN DFPT permittivity and Born charges with their ground state (48 atoms, 8 k-points): 33 min on 16 vCPUs (AMD EPYC).", "Our DFT code, r²SCAN DFPT Γ-point phonons with their ground state (48 atoms, 8 k-points): 13 min on one H100 GPU.", "pydefect, finite-size charge corrections, 8 runs: 2 to 3 s each on 4 vCPUs (AMD EPYC), summing to 17 s.", "Its runs, timed or not, include those on the perfect crystal, and any on an element, but not those behind its hull of competing phases."]}}